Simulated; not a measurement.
{"formula": "Zn5TeSe4", "space_group": "I-4m2", "property": "point defect", "of": {"defect": "Al on Zn's site", "site": ["Zn", "4e", 0, 0, 0.4033]}, "method": {"name": "r²SCAN supercell at one k-point, searched from several starting structures in PBEsol, corrected for its size, and set against HSE06's band edges", "program": "VASP 6.6.1, with our DFT code for the band edges and the permittivity, and pydefect 0.10.1 for the correction"}, "notes": ["Charges from +1 to −1 were calculated, in a supercell of 90 atoms whose images lie 12.2 Å apart. There, at one mean-value k-point, away from Γ, VASP relaxed twelve defect structures with PBEsol, and then, with r²SCAN, the best at each charge that the defect held. A relaxation stops, often at its first step in the second functional, once it is predicted to gain under 4 meV more in the first or 8 meV in the second, and that gain is counted. One that runs out of steps may have up to 50 meV left. The size correction (after Kumagai and Oba) uses a static permittivity of 9.7 to 9.8 by axis. Of three sites it is on the one that is lowest at a charge of +1, by 0.00 and 0.11 eV in PBEsol. Its other charges were started only there, and on another site its levels may differ.", "Only the nearest neighbours are listed, so longer bonds may be left out.", "The remaining notes are on the crystal's structure and ground state.", "The gap in r²SCAN is typically 20 to 30% too narrow, by our tests.", "With spin–orbit coupling a gap in r²SCAN is usually too narrow, so it needn't be nearer the real one than the gap without."], "caution": "Some of these results are doubtful; see the notes after them.", "values": {"host_band_gap_eV": 2.07, "stable_charges": [1, 0], "transition_levels": [{"charges": "+1/0", "above_valence_band_eV": 2.05, "below_conduction_band_eV": 0.02, "kind": "shallow donor"}], "formation_energy_with_fermi_level_at_valence_band_top_eV": {"+1": -1.18, "0": 0.88}, "formation_energy_with_fermi_level_in_mid_gap_eV": -0.14, "growth_for_these_energies": {"favours_the_defect": "most", "chemical_potentials_from_elements_at_0_K_eV": {"Al": -0.07, "Zn": 0.0}, "in_equilibrium_with": ["the phases into which the crystal would decompose, in its place", "elemental Zn", "solid ZnSe from the Materials Project", "solid ZnAl₂Se₄ from the Materials Project"]}}, "structure": {"cell": {"a": 4.078, "c": 28.681}, "sites": [["Zn", "2a", 0, 0, 0], ["Zn", "4e", 0, 0, 0.1937], ["Zn", "4e", 0, 0, 0.4033], ["Te", "2c", 0, 0.5, 0.25], ["Se", "4f", 0, 0.5, 0.0483], ["Se", "4f", 0, 0.5, 0.6451]], "relaxed_in": "r²SCAN", "starting_structure": "a calculated one from the Materials Project"}, "ground_state": {"method": "r²SCAN", "program": "our DFT code", "energy_above_hull_meV_per_atom": 15, "magnetic_order": "none"}, "notes_on_the_results": {"notes": ["Aligned by the mean electrostatic potential, HSE06's valence-band top lies 0.29 eV below r²SCAN's, and its conduction-band bottom 0.21 eV above r²SCAN's, whose gap is 1.57 eV with the supercell's settings. These values leave out spin–orbit coupling, which narrows the ground state's gap by 0.21 eV. Unless it is said below, a deep level stays put while those edges move, so its depth changes by that edge's shift.", "The level (+1/0) is shallow: no deeper state of its electron was found by a search that began in PBEsol, and a hydrogen-like model with a calculated band mass of 0.14 free-electron masses binds it by roughly 0.019 eV.", "At a charge of +1, it has 4 Se at 2.41 Å, where Zn had 4 Se at 2.47 Å.", "These energies put the crystal 15 meV per atom above its competing phases of other formulas, which is within the functional's error, so it is taken as level with them, which narrows the chemical potentials' range or fixes them.", "At a charge of −1 the extra electrons spread widely from each of the search's usual starting structures that settled in PBEsol, whose conduction band lies too low. So three distorted starting structures were relaxed again at a k-point where that band lies 0.88 eV higher. The lowest structure that kept those electrons localised was relaxed in r²SCAN at the usual k-point, and kept them there too.", "With the Fermi level at the valence-band top, the formation energy is 3.92 eV at a charge of −1. By these runs that charge is never stable, and in a larger cell the defect may not keep it.", "With the Fermi level less than 1.18 eV above the valence-band top its energy is below zero, so it would form until it had pushed the Fermi level back."], "on_the_method": {"known_error": "Twenty donors' levels were 0.15 eV from measured ones on average, but the seven deeper than 0.1 eV were 0.4 off and the worst 1.4; formation energies were 0.5 eV off for Schottky and Frenkel pairs, nearly all in halides, and a like calculation of neutral oxygen vacancies was 0.8 eV off."}}, "run_times": {"this_property": ["Our DFT code, r²SCAN single point (10 atoms, 49 k-points): 7 s on 4 vCPUs (Intel Xeon 6975P-C).", "Our DFT code, HSE06 single point (10 atoms, 49 k-points): 40 s on 16 vCPUs (Intel Xeon).", "Our DFT code, r²SCAN single point with band energies (10 atoms, 81 k-points, bands at 4 k-points): 9 s on 4 vCPUs (Intel Xeon 6975P-C).", "Our DFT code, r²SCAN DFPT Γ-point phonons, permittivity and Born charges with their ground state (10 atoms, 81 k-points, 392-point k-mesh for the density and further k-points of its own for the field's response): 68 s on 16 vCPUs (AMD EPYC).", "pydefect, finite-size charge corrections, 12 runs: 2 to 3 s each on 4 vCPUs, summing to 25 s.", "Its runs, timed or not, include those on the perfect crystal, and any on an element, but not those behind its hull of competing phases."]}}